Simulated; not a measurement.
{"formula": "Ba2Pt3SbO12", "space_group": "R-3m", "property": "orbital make-up of the electronic states", "method": {"name": "r²SCAN, with Löwdin's projections of the states", "program": "our DFT code", "known_error": "In our tests on 61 crystals, our DFT code and VASP agreed within 0.05 eV on a centre and 1 point on a share nine times in ten, but another choice of orbitals often changes a share by 10 to 60% of itself, and typically moves a centre by 0.1 eV, or by 0.3 for an early metal's d and 0.7 for a metal's p."}, "notes": ["Our DFT code projects the states on free atoms' orbitals, made orthogonal by Löwdin's method, and our own script averages over energy, so counts and shares are approximate.", "A shell's centre is the mean energy of the middle 80% of its filled states, over all its element's atoms, and its marks are the means around their 10% and 90% points. Its count includes its share of the bonds, so a formally empty shell has one too.", "What a shell has below the lowest energy that is counted, as in the 2s bands of N, O and F, is left out, so its count can be short.", "Energies are from the Fermi level, and states are counted down to −12 eV, or −17 for Ba 5p and Sb 5s. A shell may have gaps between its marks, so its centre is a mean and needn't be a level. Weight in a distant band can pull a mark far out, and the centre too.", "Densities of states are of both spins, and are converged to about 5%, except beside narrow peaks and in dips. Those at the Fermi level are averaged over about 0.1 eV, so beside a steep edge they take in its tail.", "The rest of the states lies in shells that aren't named, such as most elements' outer s, or in no orbital, as between the atoms. Most metals' empty p shells aren't projected on, so their neighbours' counts and shares take in part of that weight.", "The empty d shell of Ba is projected on for the shares, and not for the counts.", "The d shell of Ba is wide enough to take in part of the neighbours' states, so its weight at the Fermi level can be too high.", "These states are calculated without spin–orbit coupling, which would split Ba 5p, Pt 5d and Sb 5p.", "The remaining notes are on the crystal's structure and ground state.", "Without a U, r²SCAN can turn an insulating oxide or halide with moments into a metal.", "The magnetic orders were compared without spin–orbit coupling, which is strong on Pt, and can change which is lowest.", "r²SCAN can give a metal moments that are too large, or that the real one lacks, and can choose the wrong order."], "structure": {"cell": {"a": 7.027, "c": 17.727}, "sites": [["Ba", "6c", 0, 0, 0.3751], ["Pt", "9d", 0.5, 0, 0.5], ["Sb", "3a", 0, 0, 0], ["O", "18h", 0.1407, 0.8593, 0.1919], ["O", "18h", 0.1406, 0.8594, 0.9439]], "relaxed_in": "r²SCAN", "starting_structure": "a calculated one from the Alexandria database"}, "values": {"filled_shells": {"Ba 5p": {"electrons_per_atom": 6.0, "centre_eV": -11.93, "lower_mark_eV": -12.0, "upper_mark_eV": -11.8}, "Pt 5d": {"electrons_per_atom": 7.3, "centre_eV": -4.4, "lower_mark_eV": -7.5, "upper_mark_eV": -0.7}, "Sb 5s": {"electrons_per_atom": 0.7, "centre_eV": -8.39, "lower_mark_eV": -9.3, "upper_mark_eV": -3.9}, "Sb 5p": {"electrons_per_atom": 1.0, "centre_eV": -5.12, "lower_mark_eV": -7.2, "upper_mark_eV": -2.2}, "O 2p": {"electrons_per_atom": 4.9, "centre_eV": -3.19, "lower_mark_eV": -6.9, "upper_mark_eV": -0.8}}, "states_at_the_fermi_level_per_eV_per_atom": 0.28, "mean_states_per_eV_per_atom_in_ranges_from_the_fermi_level": {"−1.5 to 0 eV": 0.71, "−0.3 to 0 eV": 0.29, "0 to 0.3 eV": 0.21, "0 to 1.5 eV": 0.11}, "shares_at_the_fermi_level_percent": {"O 2p": 65, "Pt 5d": 30, "Ba 5d": 2, "the rest": 2}, "states_at_the_fermi_level_per_eV_per_atom_of_its_element": {"Ba 5d": 0.041, "Pt 5d": 0.52, "Sb 5s": 0.003, "Sb 5p": 0.017, "O 2p": 0.28}}, "ground_state": {"method": "r²SCAN", "program": "our DFT code", "energy_above_hull_meV_per_atom": 78, "magnetic_order": "ferromagnetic"}, "notes_on_the_results": {"notes": ["Within 1.5 eV of the Fermi level the density of states, per eV and atom and averaged over about 0.1 eV, is highest (1.11) at −0.85 eV. It stays above half of that from −2.88 to −0.28 eV, which reaches beyond those 1.5 eV. Within 1.5 eV of the Fermi level it is lowest (0.000) at +1.45 eV.", "The remaining notes are on the crystal's structure and ground state.", "Spin–orbit coupling takes the ground state's density of states at the Fermi level from 0.28 to 0.36 per eV per atom."]}, "run_times": {"this_property": ["Our DFT code, r²SCAN single point with density of states, 2 runs (18 atoms, 6×6×6 k-mesh, 12×12×12 k-mesh for the density of states, spin-polarised): 56 to 57 s each on 16 vCPUs (AMD EPYC).", "Of these, the runs added for the analysis of the shells (methods run: r²SCAN) used 15 vCPU-minutes.", "Of these, the runs added for the analysis of the Fermi level (methods run: r²SCAN) used 15 vCPU-minutes.", "A calculation may also rest on runs that weren't added for it."]}}